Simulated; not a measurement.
{"formula": "CuC4ONH7Cl", "space_group": "C2/m", "property": "lattice thermal conductivity", "of": {"temperature_K": 600}, "method": {"name": "the phonons' Boltzmann equation with three-phonon, four-phonon and isotope scattering, and wave-like tunnelling between branches, on forces from r²SCAN+rVV10", "program": "The DFT code, phono3py 4.13 and FourPhonon 1.3, with our own scripts for the force constants", "known_error": "In our tests near 300 K, some in PBEsol, crystals that were too anharmonic for this method or had imaginary modes came out at 0.3 to 4 times the measured value."}, "notes": ["An element's sites are numbered in the order in which the structure lists them.", "Wavevectors q are in the reciprocal axes of the conventional cell.", "The remaining notes are on the crystal's structure and ground state.", "r²SCAN binds monovalent Cu in halides too weakly against divalent Cu and the metal, by 0.3 to 0.5 eV for each Cu atom in our tests against measurement. So it makes the real CuCl, CuBr and CuI unstable, and halides with less Cu too stable.", "r²SCAN+rVV10 puts Cu's and Ag's filled d levels too high, so such a compound's gap is typically 0.6 to 1.1 eV too narrow, and can close."], "caution": "Some of these results are doubtful; see the notes after them.", "values": {"conductivity_W_per_m_K": null}, "structure": {"cell": {"a": 11.494, "b": 8.53, "c": 8.085, "beta": 130.55}, "sites": [["N", "4i", 0.0831, 0, 0.7338], ["H", "4i", 0.3261, 0, 0.9474], ["H", "8j", 0.0718, 0.2435, 0.6993], ["H", "8j", 0.1738, 0.1485, 0.6328], ["H", "8j", 0.2432, 0.104, 0.0403], ["Cu", "4i", 0.0883, 0, 0.2454], ["C", "4i", 0.2342, 0, 0.9545], ["C", "4i", 0.2898, 0, 0.4607], ["C", "8j", 0.0719, 0.1414, 0.6182], ["O", "4i", 0.4201, 0, 0.5943], ["Cl", "4g", 0, 0.2106, 0]], "relaxed_in": "r²SCAN+rVV10", "starting_structure": "a measured one from the Crystallography Open Database"}, "ground_state": {"method": "r²SCAN+rVV10", "program": "dft", "energy_above_hull_meV_per_atom": 221, "magnetic_order": "none"}, "notes_on_the_results": {"notes": ["The conductivity isn't settled, since the calculation gives its phonons a mean width of 49.1% of their frequencies, counting none as over 100%, which is too wide for the method, whose limit is 8%. That width may be the method's error, since the crystal has stiff bonds, with phonons up to 3145 cm⁻¹, and where such bonds swing, as in a molecular ion, this method can overstate four-phonon scattering. Without four-phonon scattering, whose calculated rates are unsure once they are so high, the mean width would be 5.8%. The fitted force constants give no imaginary phonon.", "Much of the heat would pass by tunnelling between modes, which this method overestimates in a crystal of weakly bound layers, chains or molecules. The solution itself came to 4.10 W/(m K), as a mean over directions. That and the figures below may be far off, and count as no values. In our tests, crystals that were too anharmonic mostly came out at 0.4 to 0.9 times their measured conductivities, but CuI at 4 times. The force constants were fitted to the forces in 70 randomly displaced supercells, with Born charges found by perturbation theory with r²SCAN.", "By direction, the solution came to 5.14 W/(m K) along a, 4.11 along b and 3.90 along c, and its principal values are 3.06, 4.11 and 5.14. The lowest lies 1° from the normal to a and b. The lowest isn't settled, since much of it is tunnelling between modes, which this method overestimates across weakly bound layers or chains. The middle principal value, 4.11, may be too high, since 99% of it is tunnelling between modes, which this method overestimates across weakly bound chains or molecules.", "The heat capacity is 2.59 MJ/(m³ K). In displacements as large as classical thermal motion's, the cubic forces are 20% of the harmonic ones. The strongest bonds set that figure, which says little of a loosely held atom. Over all the modes, most of which carry little heat, the phonons' widths are on average 49.1% of their frequencies, and would be 5.8% without four-phonon scattering. Four-phonon collisions make 69% of the scattering of those that carry the heat.", "Half of the heat is carried by phonons below 37 cm⁻¹, and nine tenths below 250, in a spectrum that reaches 3145 and whose widest gap runs from 2103 to 2964. Half is carried by free paths of over 0.61 nm, in modes that hold 0.59% of the heat capacity. Half is carried by phonons that are faster than 1.9 km/s, and half by those that live longer than 0.32 ps. These medians follow whichever modes still carry the heat, so more scattering can raise them.", "By frequency, in steps of 100 cm⁻¹ from zero, the shares of the heat are 75, 10, 7, 0, 2, 0, 0, 1, 1 and 1%, with 4% above 1000. By branch, counted from the lowest at each wavevector, the first 6 carry 21, 30, 18, 1, 0 and 3%, and the other 84 together 27%.", "These are the 8 modes with the largest shares of the heat on this mesh of 150 wavevectors, each with its number of equivalent wavevectors, its frequency, speed and lifetime, and their joint share: branch 2 at q = (1/3, 0, −1/5), ×2, 17 cm⁻¹, 2.0 km/s, 1.9 ps, 6.9%; branch 3 at q = (1/3, 1/5, −1/5), ×4, 39 cm⁻¹, 3.1 km/s, 0.46 ps, 6.6%; branch 3 at q = (0, 1/5, 0), ×2, 22 cm⁻¹, 2.6 km/s, 1.4 ps, 5.9%; branch 1 at q = (0, 3/5, 1/5), ×4, 38 cm⁻¹, 2.9 km/s, 0.53 ps, 4.7%; branch 2 at q = (1/3, 1/5, −1/5), ×4, 27 cm⁻¹, 2.1 km/s, 0.66 ps, 4.5%; branch 2 at q = (0, 1/5, 0), ×2, 13 cm⁻¹, 1.7 km/s, 1.7 ps, 3.4%; branch 1 at q = (0, 2/5, 1/5), ×4, 28 cm⁻¹, 2.0 km/s, 0.53 ps, 2.6%; branch 2 at q = (1/3, 2/5, −1/5), ×4, 34 cm⁻¹, 2.4 km/s, 0.38 ps, 2.5%. The modes nearest Γ also stand for the longer waves that the mesh misses, so their shares, and those of the lowest frequencies, depend on the mesh. The four-phonon rates are sampled at random, so the lifetime and share of a mode that is scattered mostly that way can be far off.", "It would be 7% higher without four-phonon scattering, the same with one isotope of each element, and the same by relaxation times. Tunnelling between modes gives 99% of it, or 4.1 W/(m K), which is left out of the shares of the heat above. In grains of 100 nm, whose walls scatter every phonon, it is 4.10 W/(m K), or 100% as much. That includes 4.1 W/(m K) of tunnelling, which was calculated again with the walls' scattering added to the modes' widths. Of the heat in those grains, tunnelling aside, half is carried below 37 cm⁻¹ and nine tenths below 251, and the lowest three branches carry 69%. Tunnelling isn't calculated again for the mean values without four-phonon scattering and with one isotope of each element, but is held at 4.1 W/(m K).", "By the fitted force constants, the lowest optical mode at Γ is 36 cm⁻¹, with 30% of its kinetic energy on Cl, 25% on C (12% on C2), 24% on Cu and 16% on O; and the lowest mode of the waves that double the cell, at q = (1/2, 1/2, 0), is 4 cm⁻¹, with 40% of its kinetic energy on Cu, 25% on C (14% on C3) and 21% on Cl. Under 40 cm⁻¹ the fit can be off by tens of cm⁻¹, and can hide a weak instability. A mode can be low because its atoms are heavy, so these shares needn't show which atom is held most loosely.", "At 600 K its phonons are strongly damped. Heat then also shifts their frequencies, which is left out, and can change the value by a third or more. The widths and the four-phonon share may be too high, and the conductivity too low, since the crystal has stiff bonds, with phonons up to 3145 cm⁻¹, and where such bonds swing, as in a molecular ion, this method can overstate four-phonon scattering. Hydrogen's zero-point motion is large, and its effect on the force constants is left out. In our test, r²SCAN gave LiH 1.5 times its measured conductivity, and NaH 3 times a pressed pellet's.", "In its harmonic spectrum, by frozen waves, a mode at Γ or on the zone's boundary is too soft, beside the calculation's noise, to be sure of its frequency or that it's real.", "The remaining notes are on the crystal's structure and ground state.", "Its volume ends 5% smaller than in the measured structure from which it began. The calculation leaves out thermal and zero-point expansion."]}, "run_times": {"this_property": ["Drawing of randomly displaced supercells: 3 s on 4 vCPUs (AMD EPYC).", "r²SCAN+rVV10 single point, 74 runs: from 5 s (120 atoms, 2 k-points) to 20 s (150 atoms, 6 k-points) on 16 vCPUs (AMD EPYC), summing to 11 min.", "r²SCAN DFPT permittivity and Born charges with their ground state (30 atoms, 60 k-points, further k-points of its own for the field's response): 17 s on 16 vCPUs (AMD EPYC).", "phono3py and FourPhonon, phonon Boltzmann transport with three-phonon scattering and randomly sampled four-phonon processes, after a fit of force constants to given forces (30 atoms, 150 three-phonon q-points): 7.5 min on 16 vCPUs (AMD EPYC).", "Together these used 5.0 vCPU-hours."]}}